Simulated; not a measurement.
{"formula": "Ba2MnNbO6", "space_group": "I4/mmm", "property": "refractive index and optical absorption", "method": {"name": "r²SCAN+U by independent particles, moved to HSE06's gap, without excitons, local fields, phonons or spin–orbit coupling", "program": "dft", "known_error": "We have no test on magnets, and in our tests on 54 other crystals with direct gaps over 1.2 eV, it missed the refractive index measured below the gap by 3% on average."}, "notes": ["The onsets share the error of HSE06's gap. In our tests on 44 magnetic insulators of 3d metals, HSE06 missed the measured gap, mostly an edge of absorption, by 0.7 eV on average, and was usually too wide.", "The remaining notes are on the crystal's structure and ground state.", "In our tests on oxides, the gap in r²SCAN with a U missed measured ones by 0.5 eV on average, and was about as often too wide as too narrow.", "r²SCAN+U can choose the wrong magnetic order, or give one to a crystal that really has none.", "With a U, an order of the d orbitals can distort a crystal far more than it really does."], "caution": "Some of these results are doubtful; see the notes after them.", "structure": {"cell": {"a": 5.599, "c": 8.59}, "sites": [["Ba", "4d", 0, 0.5, 0.25], ["Mn", "2a", 0, 0, 0], ["Nb", "2b", 0, 0, 0.5], ["O", "4e", 0, 0, 0.2709], ["O", "8h", 0.2457, 0.2457, 0]], "relaxed_in": "r²SCAN+U (U = 1.7 eV on Mn)", "starting_structure": "a calculated one from the Materials Project"}, "values": {"refractive_index_at_long_wavelengths": 2.17, "electronic_permittivity": 4.73, "refractive_index_at_589_nm": 2.25, "refractive_index_at_589_nm_by_polarisation": {"across c": 2.3, "along c": 2.15}, "birefringence_at_long_wavelengths": 0.118, "birefringence_at_589_nm": 0.155, "abbe_number": null, "onset_of_direct_absorption_at_1_per_μm_eV": 2.93, "onset_above_band_gap_eV": 0.46, "onset_of_direct_absorption_at_10_per_μm_eV": 4.58, "direct_absorption_at_589_nm_per_μm": 0, "efficiency_of_an_ideal_solar_cell_0.5_μm_thick_by_direct_absorption_percent": 4.5}, "ground_state": {"method": "r²SCAN+U", "program": "dft", "energy_above_hull_meV_per_atom": 1, "magnetic_order": "antiferromagnetic"}, "notes_on_the_results": {"notes": ["Every transition is moved up by 1.51 eV, which makes the least direct gap 2.82 eV, as in HSE06. The band gap in HSE06 is 2.47 eV, and without phonons nothing is absorbed between the two.", "The transition across r²SCAN+U's least direct gap is weak: its Kane energy 2|p|²/m is 0.01 eV, as a mean over polarisations (0.00 across c and 0.03 along c). The first transition at that point whose mean Kane energy is 1 eV or more lies 1.18 eV higher.", "Some polarisation reaches 1 per μm at 2.90 eV, and at 3.33 eV all of them do, a spread of 0.43 eV. By axis, it is first reached at 2.90 eV across c and 3.33 eV along c.", "Up to 10 eV, the mean ε₂, smoothed by 0.1 eV, has a peak of 8.2 at 6.6 eV.", "The mean index rises by 0.0670 from 656 to 486 nm, for an Abbe number of 18.7, which doesn't count, since with phonons the crystal would absorb some of that light across its indirect gap.", "Sunlight (AM1.5G) offers 6.6 mA/cm² above the band gap of 2.47 eV, of which a film 500 nm thick on a mirror, with no reflection at its front, absorbs 2.3 by direct transitions. With only the radiative loss of a perfect absorber with that gap, a film's efficiency would be 4.5%. With so indirect a gap a real film also absorbs with a phonon's help, as silicon does, and could be far more efficient. That is as uncertain as the absorption near the edge.", "The shift exceeds the gap that it corrects, so the strength of the absorption near the edge is uncertain. Where that absorption is strong, the index is uncertain too, even at long wavelengths. In a magnet one shift for all transitions is crude, and those within an ion's own shell, which colour many such crystals, are missing.", "The order of its spins splits polarisations that the given structure makes alike, so the spread of the onsets is unsure, and the birefringence may owe something to that order.", "The remaining notes are on the crystal's structure and ground state.", "The crystal's relaxation began in space group Fm-3m with 10 atoms in the primitive cell, and didn't keep that symmetry."]}, "run_times": {"this_property": ["HSE06 single point with band energies (20 atoms, 32 k-points, bands at 4 k-points, spin-polarised): 87 s on 16 vCPUs (Intel Xeon).", "r²SCAN+U single point with independent-particle optics (20 atoms, 192 k-points, 183 bands, k·p interpolation between the k-points, spin-polarised): 1.9 min on 16 vCPUs (Intel Xeon).", "r²SCAN+U single point with independent-particle optics (20 atoms, 192 k-points, 1 k-point for the optics, 66 empty bands, spin-polarised): 2.4 min on 16 vCPUs (Intel Xeon).", "Together these used 92 vCPU-minutes."]}}